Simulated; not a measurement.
{"film": "amorphous In–Ga–Zn oxide (In:Ga:Zn = 1:2:1)", "defect": "an oxygen vacancy", "method": "Plane-wave PAW DFT in VASP 6.6.1, with the potentials In_d, Ga_d_GW, Zn, O and H, at 450 eV, in a periodic amorphous cell of about 72 metal atoms, made self-consistent at the one k-point (¼, ¼, ¼). Each run begins with a rough one in PBEsol, which in a charged cell gives a BRMIX warning, as it starts from neutral atoms. Every run is a single point at a structure that r²SCAN relaxed in our DFT code, in a cell that a learned potential had quenched. A defect's structure is a minimum from a search about one site. It needn't be the lowest there, nor its charge the stable one. The cell has one defect for about 100 O, and a uniform background cancels any charge. Its O are matched to the perfect film's by the least movement, which also names any vacant site, and a distance from the defect is from the nearest of that site and its H. r²SCAN and LAK are meta-GGAs, and HSE06 is a screened hybrid. A quadrupole coupling, as NMR sees it, is C_Q = eQV_zz/h, where V_zz is the largest principal value in size of the electric field gradient at the nucleus, with the atoms at rest and no spin. η is that tensor's asymmetry, from 0 to 1, and near 1 the sign of C_Q means little. Q is 2.85783 for ²H, −25.58 for ¹⁷O, 772 for ¹¹⁵In, 107 for ⁷¹Ga and 122 for ⁶⁷Zn, in mb (Pyykkö, Mol. Phys. 116, 1328, 2018), the last good to 8%. The cores are frozen, so their polarisation is left out. The atoms described are any H, any hydroxyl's O, the nearest metal to any H on metal and, where electrons are trapped, the nearby metal or pair of metals whose spheres gain most s electrons in r²SCAN. Beside an H, those must also match the metals that hold the electrons in our DFT code. If that leaves no O or no metal, the most changed one is added, which is that within 4 Å whose 1s level the defect moves most, up or down. In, Ga and Zn count as bonded to O within 2.65, 2.35 and 2.5 Å, and to H within 2.45, 2.2 and 2.25, and H to O within 1.3.", "film's_making": "The film is modelled by 8 cubic, periodic and stoichiometric cells of 171 atoms, with no surface and no hydrogen of their own. A learned potential cooled each from a melt, at 10 K/ps from 1,900 to 700 K, at no pressure. r²SCAN relaxed the cells to zero pressure, though a cube keeps a shear stress of about 1 GPa, and aged them: it put a vacancy (neutral, and +2) or a proton at each O, or a hydride beside each metal atom, relaxed, undid that and relaxed again, and kept any form that was over 0.04 eV lower with no O–O or metal–metal bond. A wider search can still find lower ones. A sputtered or ALD film isn't made so, and its structure may differ.", "known_errors": "Against PySCF's r²SCAN with all electrons in 11 small molecules, the gradients at In, Ga and Zn were on average 10 to 12% too small with the usual potentials, and 2 to 4% with semicore ones, which free the next s and p shells. With either they were about 4% too small at O, and 3% too large at H. In four cells of amorphous InGaZnO₄, semicore potentials raised In's by 10%, Ga's by 9% and Zn's by 4%. No value here is corrected for that. In five defects' cells with the usual potentials, a cutoff of 600 eV or four k-points moved an element's in r²SCAN by under 1% on average. No larger cell was tried, and no second code has repeated a film.", "lab_check": "Against seven measured couplings of Zn, Ga and O in crystalline oxides and hydroxides, r²SCAN's median miss was 20%, which misses our bar of 15%, LAK's 20% and HSE06's 18%. r²SCAN's were 20 to 26% too small at three Ga, 43% at the one Zn, and up to 17% too large at three O. With semicore potentials, which we tried afterwards, its median miss was 18%. We found none at In or H, or in a film.", "series": "Quadrupole couplings: oxygen vacancies in amorphous In–Ga–Zn oxide (In:Ga:Zn = 1:2:1)", "cell": {"name": "cell 1, site 118", "atoms_with_no_defect": "In18 Ga36 Zn18 O99", "side_Å": 12.86, "film's_density_g/cm³": 5.66}, "charge": "0", "metals_about_the_vacant_site_in_the_perfect_film": "InGa2Zn", "atoms_within_4_Å_of_the_defect_or_described_below,_by_their_numbers_in_this_cell,_xyz_in_Å": "the vacant site: 0.00 0.00 0.00; In 10: -0.76 0.75 -0.96; Ga 32: 1.10 -1.15 -0.75; Zn 70: 1.25 0.67 2.01; Ga 35: -1.89 -0.73 1.46; O 159: -0.42 -0.29 2.50; O 144: -2.61 0.38 0.13; O 86: 1.40 -2.40 0.60; O 87: -1.13 2.69 -0.17; O 154: -1.57 -2.43 0.86; O 161: 0.44 1.48 -2.60; O 136: 1.67 2.52 -0.05; O 88: 0.56 -1.93 -2.41; O 96: 2.86 -0.75 -1.26; O 134: -1.68 -0.69 -2.72; O 122: 0.64 2.43 2.38; Ga 29: 0.25 3.40 0.79; Ga 19: -0.03 -3.40 1.27; O 145: 2.97 -0.04 2.10; Ga 18: 1.73 2.74 -1.85; Ga 26: -1.33 -2.70 -2.30; Zn 65: -2.90 2.43 0.54; In 7: 0.24 -0.35 -3.83; Zn 67: 3.08 -1.89 1.51", "nuclei": [{"nucleus": "¹⁷O of atom 159", "is": "the most changed O within 4 Å", "neighbours_(and_how_many_O_each_metal_has)": "Ga at 1.85 Å (4 O), Ga at 1.87 Å (4 O), Zn at 1.99 Å (3 O)", "from_the_defect_Å": 2.55, "in_the_perfect_film": "Ga at 1.84 Å (5 O), Ga at 1.85 Å (4 O), Zn at 2.16 Å (5 O), Zn at 2.44 Å (5 O)", "moved_from_there_Å": 0.28, "in_the_perfect_film_in_r²SCAN": {"C_Q_MHz": 3.95, "η": 0.73}, "C_Q_MHz": {"r²SCAN": 6.02, "LAK": 5.7, "HSE06": 6.18}, "η": {"r²SCAN": 0.28, "LAK": 0.29, "HSE06": 0.3}}, {"nucleus": "¹¹⁵In of atom 10", "is": "a metal with a share of the trapped electrons", "neighbours": "O at 2.12, 2.16, 2.18 and 2.46 Å; nearest metal Ga at 2.67 Å", "from_the_defect_Å": 1.44, "in_the_perfect_film": "O at 2.11, 2.12, 2.13, 2.24, 2.26 and 2.27 Å; nearest metal Zn at 2.93 Å", "moved_from_there_Å": 0.81, "s_electrons_gained_in_r²SCAN": 0.14, "in_the_perfect_film_in_r²SCAN": {"C_Q_MHz": 159, "η": 0.99}, "C_Q_MHz": {"r²SCAN": 304, "LAK": 304, "HSE06": 319}, "η": {"r²SCAN": 0.68, "LAK": 0.74, "HSE06": 0.72}}, {"nucleus": "⁷¹Ga of atom 32", "is": "a metal with a share of the trapped electrons", "neighbours": "O at 1.87, 1.87 and 1.91 Å; nearest metal In at 2.67 Å", "from_the_defect_Å": 1.76, "in_the_perfect_film": "O at 1.84, 1.85, 1.85 and 1.85 Å; nearest metal Zn at 3.05 Å", "moved_from_there_Å": 0.13, "s_electrons_gained_in_r²SCAN": 0.08, "in_the_perfect_film_in_r²SCAN": {"C_Q_MHz": 10.8, "η": 0.65}, "C_Q_MHz": {"r²SCAN": 13.6, "LAK": 14.4, "HSE06": 13.9}, "η": {"r²SCAN": 0.66, "LAK": 0.81, "HSE06": 0.67}}], "other_atoms_within_4_Å": {"columns": "the atom (and its neighbours), its distance from the defect in Å, C_Q in MHz in the perfect film in r²SCAN, the same here in r²SCAN, LAK and HSE06, and η here in r²SCAN", "rows": ["Zn 70 (3 O, was 5 O) 2.46 14.7 44.8 45.5 45.3 0.60", "Ga 35 (4 O, was 5 O) 2.49 15.0 -11.6 -11.5 -11.8 0.73", "O 144 (InGaZn2) 2.64 1.65 -2.82 -2.71 -2.89 0.73", "O 86 (Ga2Zn) 2.84 5.17 5.29 4.96 5.51 0.44", "O 87 (InGaZn) 2.92 4.60 4.33 4.03 4.53 0.65", "O 154 (Ga2Zn) 3.02 4.70 4.52 4.19 4.74 0.69", "O 161 (In3Ga) 3.02 -2.66 -2.15 -2.05 -2.25 0.96", "O 136 (Ga2Zn, was Ga2Zn2) 3.03 2.84 3.03 2.93 3.13 0.76", "O 88 (InGa2Zn) 3.14 -2.25 -1.40 -1.36 -1.42 0.35", "O 96 (Ga3) 3.21 5.09 5.22 4.85 5.41 0.11", "O 134 (In2Ga2) 3.27 -1.85 -2.50 -2.38 -2.60 0.87", "O 122 (GaZn3) 3.46 -2.49 -2.15 -2.15 -2.19 0.68", "Ga 29 (4 O) 3.50 21.3 -19.2 -19.3 -20.0 0.95", "Ga 19 (4 O) 3.63 11.1 10.4 10.4 10.7 0.97", "O 145 (GaZn2) 3.64 5.72 5.57 5.15 5.76 0.43", "Ga 18 (4 O) 3.73 20.6 -22.4 -22.7 -23.2 0.96", "Ga 26 (5 O) 3.79 -12.8 -10.0 -10.1 -10.3 0.51", "Zn 65 (4 O) 3.82 19.2 -22.0 -22.3 -22.8 0.59", "In 7 (6 O) 3.85 64 79 81 83 0.43", "Zn 67 (4 O) 3.92 -15.0 -10.2 -10.2 -10.5 0.69"]}, "run_times": ["r²SCAN ground state, with core levels and field gradients, in VASP, 2 runs (170 to 171 atoms): 694 to 796 s each on 16 vCPUs (AMD EPYC).", "LAK ground state, with core levels and field gradients, in VASP (170 atoms): 792 s on 16 vCPUs (AMD EPYC).", "HSE06 ground state, with core levels and field gradients, in VASP (170 atoms): 4,846 s on 16 vCPUs (AMD EPYC)."]}